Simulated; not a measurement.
{"formula": "BaSr4Fe5O15", "space_group": "Cmmm", "property": "magnetic ground state among collinear orders", "method": {"name": "r²SCAN+U (U = 2.5 eV on Fe)", "program": "dft", "known_error": "On oxides and halides with a U in our tests, it told rightly whether a magnet has a net moment or is an antiferromagnet in 158 of 184, missed measured ordered moments by 0.3 μB on average, and gave an order to 10 of 11 that really have none. Its competing phases and elements may have used any of our builds. Put on one zero, their energies agreed within 0.13 meV per atom in nine of ten, but about one magnetic run in fifty ended in another state."}, "notes": ["The moments are spins alone, and a site's is that within a sphere whose radius is about 0.4 of its atom's shortest bond.", "A label such as Fe1 counts that element's sites, in the structure's order.", "The polarisation is averaged over about 0.1 eV."], "caution": "Some of these results are doubtful; see the notes after them.", "values": {"magnetic_order": "ferromagnetic", "kind_of_order_is_decided_in_this_method": true, "net_moment_μB_per_formula_unit": 20.0, "magnetisation_T": 0.8, "site_moments_μB": {"Fe1": 3.57, "Fe2": 3.5, "Fe3": 3.49, "O1": 0.07, "O4": 0.05, "O3": 0.05, "O5": 0.05, "O6": 0.05, "O2": 0.05}, "spin_polarisation_at_fermi_level_percent": 90, "whole_band_gap_of_the_insulating_spin_eV": 1.08, "list_of_orders": [{"order": "parallel spins", "energy_meV_per_magnetic_atom": 0}, {"order": "spins opposed in none of the Fe2–Fe3 pairs at 3.85 Å, half of the Fe3–Fe3 pairs at 3.86 Å, none of the Fe1–Fe1 pairs at 3.87 Å and none of the Fe1–Fe2 pairs at 3.90 Å", "energy_meV_per_magnetic_atom": 37}, {"order": "spins opposed in none of the Fe2–Fe3 pairs at 3.85 Å, half of the Fe3–Fe3 pairs at 3.86 Å, none of the Fe1–Fe1 pairs at 3.87 Å and half of the Fe1–Fe2 pairs at 3.90 Å", "energy_meV_per_magnetic_atom": 61}, {"order": "spins opposed in all of the Fe2–Fe3 pairs at 3.85 Å, all of the Fe3–Fe3 pairs at 3.86 Å, all of the Fe1–Fe1 pairs at 3.87 Å and all of the Fe1–Fe2 pairs at 3.90 Å", "energy_meV_per_magnetic_atom": 372}]}, "structure": {"cell": {"a": 5.481, "b": 27.391, "c": 3.87}, "sites": [["Ba", "2a", 0, 0, 0], ["Sr", "4i", 0, 0.2005, 0], ["Sr", "4i", 0, 0.3989, 0], ["Fe", "2c", 0.5, 0, 0.5], ["Fe", "4j", 0, 0.1014, 0.5], ["Fe", "4j", 0, 0.2996, 0.5], ["O", "2b", 0.5, 0, 0], ["O", "4f", 0.25, 0.25, 0.5], ["O", "4i", 0, 0.1028, 0], ["O", "4i", 0, 0.2995, 0], ["O", "8q", 0.2453, 0.4478, 0.5], ["O", "8q", 0.2497, 0.3489, 0.5]], "relaxed_in": "r²SCAN+U (U = 2.5 eV on Fe)", "starting_structure": "a calculated one from the Materials Project"}, "ground_state": {"method": "r²SCAN+U", "program": "dft", "energy_above_hull_meV_per_atom": 12}, "notes_on_the_results": {"notes": ["By their coarse meshes of k-points, the list's energies can be several meV off.", "The crystal's relaxation began in space group Immm with 50 atoms in the primitive cell, and ended within 0.03 Å of the higher symmetry of space group Cmmm.", "The pairs that O bridges at over 140° are Fe–O–Fe at 3.86 Å (178 to 180°) and 3.90 Å (177°).", "This is the lowest state found from 33 collinear starts. The list's distances and energies, per Fe, are from rougher runs with fewer k-points, on the structure relaxed from parallel spins. With the two compared states relaxed and with the full k-points, the best other state of short period (spins opposed in none of the Fe2–Fe3 pairs at 3.85 Å, none of Fe3–Fe3 at 3.86 Å, none of Fe1–Fe1 at 3.87 Å and all of Fe1–Fe2 at 3.90 Å) lies 51 meV per Fe higher. An order that turns over less often, as with two layers up and two down, or unevenly, as with one spin in four, lies closer to parallel spins, at +30 meV per Fe with the full k-points, but isn't counted as the best other state. The list leaves out further states, from +66 up.", "The electrons with a U may settle in several states, and this is the lowest that a search found in this cell.", "It is a half-metal, with its gap in the minority spin. The polarisation's average reaches an edge of that gap, so the polarisation isn't a half-metal's 100% in the other spin, and the crystal may only be near one.", "The crystal comes out as a metal with its U, which suits insulators: a U favours moments, and an order of charges or orbitals that would open a gap can be missed."]}}